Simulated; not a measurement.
{"title": "A matched pair for the selective deposition of Mo: MoOCl₄, with SiMe₂(NMe₂)₂ as the inhibitor, on W(110) and on SiO₂", "precursor": "MoOCl₄ [tetrachlorooxomolybdenum]", "inhibitor": "SiMe₂(NMe₂)₂ [bis(dimethylamino)dimethylsilane]", "co-reactant": "H₂ [hydrogen]", "series": ["Selective deposition: each precursor, after SiMe₂(NMe₂)₂ [bis(dimethylamino)dimethylsilane], on two surfaces. The first is bare W(110), and the second is amorphous SiO₂ with 4.1 OH per nm²", "Selective deposition: MoOCl₄ [tetrachlorooxomolybdenum], after each inhibitor, on two surfaces. The first is bare W(110), and the second is amorphous SiO₂ with 4.1 OH per nm²"], "method": "Plane-wave PAW DFT, on periodic slabs. Learned potentials quenched any glass and proposed the poses and paths, and r²SCAN+rVV10 refined the lowest, so it gives the structures, bond lengths and charges. The other functionals' energies are single points on those structures, with hybrids only where the slab has a gap. A lower pose or path may exist, and only a few sorts of first reaction were searched. On a layer those were up to three sorts at what is left of the surface, and one attack on the inhibitor.", "known_errors": "Such calculations failed our test of whether they predict a measured selectivity. A kinetic rule, which we fixed beforehand, turned their energies into a call of growth on one surface, on the other, or with no selectivity. It was right for 22 of 50 published cases (44%), where always saying “no selectivity” is right for 25. Of the 25 selective cases it got 6 and had 3 backwards, and it called 9 of the other 25 selective. Where all the functionals agreed it was right for 19 of 38. On 24 further cases it got 11, as does that same guess. This tests the slabs, the energies and that rule together, and says nothing of any one energy's accuracy. The simpler comparisons of rates that are given here weren't tested themselves, and neither they nor the methods' agreement should be read as a forecast of whether or where a film grows. Each surface is one small, ideal patch, which is taken to stay as it is. A rate is that of the most reactive site that was found, however scarce, so a face with few such sites can seem as reactive as one with many. Steps, grain boundaries, dirt, later reactions, the precursor's decomposition in the gas and the growth of nuclei are left out, so a ratio of first steps' rates isn't a film's selectivity. This method's transition states missed our check against measurements: r²SCAN+rVV10 put 18 of 19, mostly of small molecules on silicon and metals, lower against the gas than experiments do, and was off by 0.38 eV on average (76% of their mean size, or 3.7 decades in a rate at 250 °C), and rev-vdW-DF2 by 0.30 eV (59%). A second check judged r²SCAN+rVV10's mean errors by pass marks that we fixed beforehand. Its measurements are mostly of small molecules, and its desorptions mostly of weakly bound ones, near 200 K. The 55 free-energy barriers to desorption from metals were 22% off, mostly too high, which passes, but is no better than guessing one value for all (rev-vdW-DF2 was 30% off, mostly too low, and misses). Without Au and Ag r²SCAN+rVV10's error is 32%, which would miss. The 31 on bare oxides and graphite were 18% off, which passes (rev-vdW-DF2 was 29% off, and misses). The 20 prefactors of desorption were 1.5 decades off, mostly too high, which only just passes, but is no better than guessing one value for all. The 16 free-energy barriers to a first reaction on metals were 26% off, mostly too low, which misses (rev-vdW-DF2 was 26% off, mostly too low, and misses). The 14 free-energy barriers to a layer's decomposition on metals were 51% off, mostly too high, which misses, and is no better than guessing one value for all (rev-vdW-DF2 was 50% off, and misses). The worst was four times too high, in a perfect layer that left its fragments no free site, and 3 more layers gave no value. The 10 chances that a precursor reacts at a collision were 4.2 decades off, too high in 8, which misses, and is no better than guessing one value for all (rev-vdW-DF2 was 4.0 decades off, too high in 8, and misses). About half of those references are our estimates from the dose that saturates a face, whereas the calculation is for its best site. The 12 chances that H₂ or CH₄ reacts at a collision with a metal were 1.6 decades off, too high in 12, which passes (rev-vdW-DF2 was 1.0 decades off, too high in 10, and passes). The 43 full layers' densities were 27% off, which misses. On metals the outcome was right for 42 of 43 molecules that react on heating, and 18 of 27 that leave whole, which misses. Another 5 of its slowest cases hadn't ended. No rate was checked for a precursor of Mo, Ru or Hf, on a native oxide, or for any precursor on a layer. The SiO₂ slab isn't in its lowest form. The values here count from the slab as it was prepared, unless they say otherwise.", "definitions": "Energies are electronic ones, in eV, with no zero-point term. A binding energy, a top and a reaction energy count from the surface and the molecule apart, and are negative where they lie lower. A reaction's top is its highest saddle, or what stands in for one, and its products may lie higher still. Its barrier is that top above the whole molecule's bound state, as it's given. No barrier was searched between that state and the gas or a path's start, so the desorption barrier is taken as the binding's size. A reaction's values are those of the site where its path was followed, and its product may lie lower at another. A table of the fastest reaction's rates takes each method's own fastest at each temperature. But on a layer each reaction's way in from the gas was followed too, and gives the top where it's the harder step. A layer's loss counts from the intact layer, with any co-reactant apart. It's that of one of the better-held molecules, so a weaker one may go sooner, and the last ones later. A method that has no value for it is given r²SCAN+rVV10's in the fates. Those and the uptakes are a freshly dosed layer's, before any co-reactant. A star marks what is bound to the surface, and ·H a molecule or ligand that has taken up a hydrogen.", "rates": {"about": "Rates are by transition-state theory, from each named method's energies on r²SCAN+rVV10's structures, with a value for each temperature. The spread is the range of the methods' logarithms. rev-vdW-DF2 and optB88-vdW are close kin, so their agreement shows little. Gases are ideal, with their translation, rigid rotation, symmetry number and spin. Calculated vibrations are r²SCAN+rVV10's harmonic ones, of the whole molecule and of the surface's light atoms that it engages. A small imaginary one counts as real, and any under 50 cm⁻¹ is raised to that. Vibrations from the clean face are r²SCAN+rVV10's harmonic ones for the same sort of state without the inhibitor, so they leave out any entropy that crowding takes. Estimated vibrations come from a rule of ours, which turns a gas's rigid motions into soft vibrations and is fitted to calculated ones, so their prefactors are only typical ones. On 919 calculated states, most of them outside that fit, it misses the free energy's thermal part by 12% on average (about 13-fold in a rate at 280 °C), and by far more with bulky ligands, so it's shifted to match a like calculated state where there is one. Every site is taken to cover 0.2 nm², to match the calculated one, to ignore its neighbours and to trap each molecule that strikes it while it's empty. Desorption follows from that by detailed balance. “At once” marks a constant over kT/h, about 10¹³ s⁻¹, where this theory fails and no spread is given. A reaction's rate is how fast an unreacted site is converted for good, if that were its only reaction. A product can fall back until its by-product leaves, or until a further step uses it up, which is assumed to take a second. Only the time that a site spends unreacted is counted, so a rate can exceed that step's. A reaction with no barrier, whose product lies below the bound molecule, is taken straight from the gas, with no wait as that molecule, so its rate is an upper limit. A layer's group that leaves as a molecule counts as lost only once it's in the gas. An H atom that splits off an arriving molecule on a metal is assumed not to return. The rate includes the wait for a molecule, so it can't exceed the collisions, and methods that all reach that limit may still differ on the barrier. Tunnelling, other conformers and a weakly bound molecule's free gliding are left out, so the spread isn't the whole error. These are single steps on an ideal face, and not rates of growth.", "celsius": [250, 400, 550], "pressures_Pa": {"precursor": 10, "inhibitor": 100, "co-reactant": 100}}, "surfaces": {"W(110)": {"is": "bare W(110)", "work_function_eV": {"r²SCAN+rVV10": 4.99}}, "SiO₂": {"is": "amorphous SiO₂ with 4.1 OH per nm²", "note": "This is one patch of 1.5 nm² of one glass, whose sites differ from each other and from other patches'. It has strained small rings, and hollows about 5 Å deep.", "slab's_band_edges_from_the_vacuum_eV": {"r²SCAN+rVV10": {"highest_filled": -8.15, "lowest_empty": -1.93}, "HSE06-D3(BJ)": {"highest_filled": -9.09, "lowest_empty": -1.75}}}}, "precursor_on_the_clean_surfaces": {"W(110)": {"cell": "1.13 nm², 64 atoms before the gas, 3×3 k-points and 540 eV", "whole_molecule": "No adsorbed state in which it stays whole is given.", "fastest_reaction_by_r²SCAN+rVV10_at_400_C": {"equation": "MoOCl₄ → MoOCl₃* + Cl*", "doubts": ["Some of these results are doubtful; see the notes after them."], "sort": "scission of its Mo–Cl bond", "bader_charge_of_the_gas's_atoms_at_its_end_e": -2.04, "reaction_energy_eV": {"r²SCAN+rVV10": -7.3, "rev-vdW-DF2": -6.63, "optB88-vdW": -6.55, "spread": "0.75 eV (10%)"}, "vibrations": "calculated", "notes_on_the_results": {"doubts": ["No barrier was found on the path to its product, so its rate is an upper limit.", "Its reaction energy is that of a lower form of the product, to which no way was calculated."]}}, "log10_rate_of_the_fastest_reaction_per_site_per_second": {"r²SCAN+rVV10": [4.2, 4.1, 4.1], "rev-vdW-DF2": [4.2, 4.1, 4.1], "optB88-vdW": [4.2, 4.1, 4.1], "spread": [0.0, 0.0, 0.0]}, "other_reactions": [{"equation": "MoOCl₄ → MoCl₂* + O* + Cl* + Cl*, in which further bonds part too", "doubts": ["Some of these results are doubtful; see the notes after them."], "r²SCAN+rVV10": {"reaction_energy_eV": -8.72}, "notes_on_the_results": {"doubts": ["No path was found.", "Bonds other than its own changed too, and the energies include that.", "Its reaction energy is that of a lower form of the product, to which no way was calculated."]}}], "notes_on_the_results": {"doubts": ["No bound state of the whole molecule was found, as the poses that DFT relaxed reacted."]}}, "SiO₂": {"cell": "1.45 nm², 101 atoms before the gas, 1×1 k-points and 540 eV", "whole_molecule": {"held_by": "1 bond between its Mo and the face's O and 1 hydrogen bond between its Cl and the face's H", "shortest_distances_Å": {"its Mo to the face's O": 2.42, "its Cl to the face's H": 2.36}, "its_most_stretched_bond": "Mo–Cl, by 4%", "bader_charge_of_the_bound_molecule_e": -0.02, "binding_energy_eV": {"r²SCAN+rVV10": -0.96, "rev-vdW-DF2": -0.78, "optB88-vdW": -0.95, "HSE06-D3(BJ)": -0.97, "ωB97M-V": -0.99, "spread": "0.21 eV (22%)"}, "vibrations": "calculated", "desorption": {"log10_prefactor_per_second_at_400_C": 17.2, "log10_rate_constant_per_second": {"r²SCAN+rVV10": [9.2, 11.0, 12.1], "rev-vdW-DF2": [10.9, 12.3, 13.2], "optB88-vdW": [9.3, 11.0, 12.1], "HSE06-D3(BJ)": [9.0, 10.9, 12.0], "ωB97M-V": [8.9, 10.7, 11.9], "spread": [2.0, 1.6, 1.3]}}}, "fastest_reaction_by_r²SCAN+rVV10_at_400_C": {"equation": "O–H* + MoOCl₄ → O–MoOCl₃* + HCl", "doubts": ["Some of these results are doubtful; see the notes after them."], "sort": "exchange of its Cl with the face's O–H", "lengths_at_its_top_Å": {"O–Mo, forming": 3.18}, "barrier_eV": {"r²SCAN+rVV10": 0.66, "rev-vdW-DF2": 0.58, "optB88-vdW": 0.61, "HSE06-D3(BJ)": 0.63, "ωB97M-V": 0.68, "spread": "0.10 eV (15%)"}, "top_eV": {"r²SCAN+rVV10": -0.3, "rev-vdW-DF2": -0.2, "optB88-vdW": -0.33, "HSE06-D3(BJ)": -0.34, "ωB97M-V": -0.31, "spread": "0.14 eV (47%)"}, "reaction_energy_with_the_by_product_in_the_gas_eV": {"r²SCAN+rVV10": 0.03, "rev-vdW-DF2": 0.08, "optB88-vdW": -0.03, "HSE06-D3(BJ)": -0.04, "ωB97M-V": -0.06, "spread": "0.14 eV"}, "the_same_with_the_product_settled_to_a_lower_form_which_the_rates_do_not_use_eV": {"r²SCAN+rVV10": -0.5, "rev-vdW-DF2": -0.35, "optB88-vdW": -0.5, "HSE06-D3(BJ)": -0.54, "ωB97M-V": -0.63, "spread": "0.28 eV (56%)"}, "desorption_barrier_of_the_by_product_eV": {"r²SCAN+rVV10": 0.5, "rev-vdW-DF2": 0.4, "optB88-vdW": 0.44, "HSE06-D3(BJ)": 0.42, "ωB97M-V": 0.36, "spread": "0.14 eV (28%)"}, "vibrations": "calculated", "log10_prefactor_per_second_at_400_C": 13.0, "notes_on_the_results": {"doubts": ["Its top is that of an earlier step, on the one way that DFT traced back from its path's start, and another way might be lower."]}}, "log10_rate_of_the_fastest_reaction_per_site_per_second": {"r²SCAN+rVV10": [1.4, 1.0, 0.8], "rev-vdW-DF2": [0.5, 0.3, 0.2], "optB88-vdW": [1.8, 1.3, 1.0], "HSE06-D3(BJ)": [1.9, 1.4, 1.1], "ωB97M-V": [1.6, 1.1, 0.9], "spread": [1.4, 1.1, 0.9]}, "other_reactions": [{"equation": "O–H* + MoOCl₄ → O–MoCl₄(OH)*", "doubts": ["Some of these results are doubtful; see the notes after them."], "r²SCAN+rVV10": {"top_eV": -0.11, "reaction_energy_eV": -0.13}, "notes_on_the_results": {"doubts": ["At 400 °C its product mostly falls back.", "Its product is only a shoulder just past the saddle, and no settled form of it was found."]}}]}}, "inhibitor_on_the_clean_surfaces": {"W(110)": {"cell": "1.13 nm², 64 atoms before the gas, 3×3 k-points and 510 eV", "whole_molecule": {"held_by": "2 bonds between its N and the face's W", "shortest_distances_Å": {"its N to the face's W": 2.38}, "its_most_stretched_bond": "Si–N, by 5%", "bader_charge_of_the_bound_molecule_e": -0.11, "binding_energy_eV": {"r²SCAN+rVV10": -1.95, "rev-vdW-DF2": -1.6, "optB88-vdW": -1.61, "spread": "0.35 eV (18%)"}, "vibrations": "calculated", "desorption": {"log10_prefactor_per_second_at_400_C": 20.6, "log10_rate_constant_per_second": {"r²SCAN+rVV10": [2.9, 6.9, 9.3], "rev-vdW-DF2": [6.2, 9.4, 11.4], "optB88-vdW": [6.1, 9.4, 11.4], "spread": [3.3, 2.5, 2.1]}}}, "fastest_reaction_by_r²SCAN+rVV10_at_400_C": {"equation": "SiMe₂(NMe₂)₂ → C₆H₁₇N₂Si* + H*, by C–H scission", "doubts": ["Some of these results are doubtful; see the notes after them."], "sort": "scission of one of its C–H bonds", "lengths_at_its_top_Å": {"C–H, parting": 1.41}, "bader_charge_of_the_gas's_atoms_at_its_end_e": -0.96, "barrier_eV": {"r²SCAN+rVV10": 0.21, "rev-vdW-DF2": 0.23, "optB88-vdW": 0.34, "spread": "0.13 eV (62%)"}, "top_eV": {"r²SCAN+rVV10": -1.74, "rev-vdW-DF2": -1.37, "optB88-vdW": -1.27, "spread": "0.47 eV (27%)"}, "vibrations": "calculated and estimated", "log10_prefactor_per_second_at_400_C": 12.5, "notes_on_the_results": {"doubts": ["By r²SCAN+rVV10 at 400 °C its H could return within a second, so its rate holds only if that H is carried off."]}}, "log10_rate_of_the_fastest_reaction_per_site_per_second": {"r²SCAN+rVV10": [5.3, 5.2, 5.2], "rev-vdW-DF2": [5.3, 5.2, 5.0], "optB88-vdW": [5.3, 5.2, 4.7], "spread": [0.0, 0.0, 0.5]}, "other_reactions": [{"equation": "SiMe₂(NMe₂)₂ → SiMe₂(NMe₂)* + NMe₂*", "doubts": ["Some of these results are doubtful; see the notes after them."], "r²SCAN+rVV10": {"top_eV": -1.76}, "notes_on_the_results": {"doubts": ["On its path the molecule comes near its periodic image, so the values include that contact.", "Its reaction energy is that of a lower form of the product, to which no way was calculated."]}}]}, "SiO₂": {"cell": "1.45 nm², 101 atoms before the gas, 1×1 k-points and 540 eV", "whole_molecule": {"held_by": "2 hydrogen bonds between its N and the face's H", "shortest_distances_Å": {"its N to the face's H": 1.6}, "bader_charge_of_the_bound_molecule_e": 0.17, "binding_energy_eV": {"r²SCAN+rVV10": -1.3, "rev-vdW-DF2": -1.23, "optB88-vdW": -1.45, "HSE06-D3(BJ)": -1.28, "ωB97M-V": -1.21, "spread": "0.24 eV (18%)"}, "vibrations": "calculated", "desorption": {"log10_prefactor_per_second_at_400_C": 20.0, "log10_rate_constant_per_second": {"r²SCAN+rVV10": [8.5, 11.1, 12.7], "rev-vdW-DF2": [9.1, 11.5, 13.1], "optB88-vdW": [7.0, 9.9, 11.8], "HSE06-D3(BJ)": [8.6, 11.2, 12.8], "ωB97M-V": [9.3, 11.7, 13.2], "spread": [2.3, 1.8, 1.4]}}}, "fastest_reaction_by_r²SCAN+rVV10_at_400_C": {"equation": "O–H* + SiMe₂(NMe₂)₂ → O–SiMe₂(NMe₂)* + HNMe₂", "sort": "exchange of its NMe₂ with the face's O–H", "lengths_at_its_top_Å": {"O–H, parting": 1.95, "H–N, forming": 1.02, "Si–O, forming": 2.2}, "barrier_eV": {"r²SCAN+rVV10": 0.5, "rev-vdW-DF2": 0.55, "optB88-vdW": 0.45, "HSE06-D3(BJ)": 0.6, "ωB97M-V": 0.35, "spread": "0.25 eV (50%)"}, "top_eV": {"r²SCAN+rVV10": -0.8, "rev-vdW-DF2": -0.68, "optB88-vdW": -0.99, "HSE06-D3(BJ)": -0.69, "ωB97M-V": -0.86, "spread": "0.31 eV (39%)"}, "desorption_barrier_of_the_by_product_eV": {"r²SCAN+rVV10": 0.41, "rev-vdW-DF2": 0.37, "optB88-vdW": 0.54, "HSE06-D3(BJ)": 0.41, "ωB97M-V": 0.45, "spread": "0.17 eV (41%)"}, "vibrations": "calculated", "log10_prefactor_per_second_at_400_C": 11.3}, "log10_rate_of_the_fastest_reaction_per_site_per_second": {"r²SCAN+rVV10": [2.3, 1.0, 0.1], "rev-vdW-DF2": [1.2, 0.1, -0.6], "optB88-vdW": [4.1, 2.4, 1.3], "HSE06-D3(BJ)": [1.2, 0.1, -0.6], "ωB97M-V": [2.9, 1.4, 0.5], "spread": [2.9, 2.3, 1.9]}}}, "inhibitor_layers": {"W(110)": {"form": "a layer of SiC₄H₁₂N and C₂H₆N from SiMe₂(NMe₂)₂, held by Si–W and N–W bonds (SiMe₂(NMe₂)₂ → SiC₄H₁₂N* + C₂H₆N*)", "molecules_in_the_cell": 2, "molecules_per_nm2": 1.3, "height_Å": 4.6, "bonds_to_the_face_of_its_largest_fragment": {"Si–W": {"for_each_molecule": 2.0, "mean_Å": 2.73}, "N–W": {"for_each_molecule": 1.0, "mean_Å": 2.28}}, "share_of_the_face_hidden_from_above": 0.83, "widest_opening_from_above_Å": 2.0, "widest_opening_with_one_missing_Å": 6.2, "energy_of_adding_the_first_eV": {"r²SCAN+rVV10": -3.34, "rev-vdW-DF2": -3.0, "optB88-vdW": -2.93, "spread": "0.41 eV (12%)"}, "loss_by_heat": {"equation": "C₄H₁₂NSi* → CH₃* + C₃H₉NSi*", "doubts": ["Only the scission of one of each molecule's Si–C bonds was searched. Its other bonds may part far sooner.", "Some of these results are doubtful; see the notes after them."], "top_eV": {"r²SCAN+rVV10": 0.74, "rev-vdW-DF2": 0.73, "optB88-vdW": 0.76, "spread": "0.03 eV (4%)"}, "reaction_energy_eV": {"r²SCAN+rVV10": 0.48, "rev-vdW-DF2": 0.46, "optB88-vdW": 0.49, "spread": "0.03 eV (6%)"}, "vibrations": "calculated and estimated", "log10_rate_of_crossing_its_top_per_molecule_per_second": {"r²SCAN+rVV10": [5.9, 7.4, 8.4], "rev-vdW-DF2": [6.0, 7.5, 8.5], "optB88-vdW": [5.7, 7.3, 8.4], "spread": [0.3, 0.2, 0.1]}, "notes_on_the_results": {"doubts": ["By r²SCAN+rVV10 at 400 °C its product mostly falls back, so its rate of crossing is an upper limit on its decomposing by this path.", "In C₄H₁₂NSi* → CH₃* + C₃H₉NSi* nothing was followed to the gas. Its products lie where the path ended, which may be far above their lowest places. So the molecule may decompose nearly as fast as it crosses that top."]}}}, "SiO₂": {"form": "a layer of SiC₄H₁₂N from SiMe₂(NMe₂)₂, held by Si–O bonds, in place of some of the face's H (SiMe₂(NMe₂)₂ + H* → SiC₄H₁₂N* + C₂H₇N)", "molecules_in_the_cell": 3, "molecules_per_nm2": 2.1, "height_Å": 3.8, "bonds_to_the_face": {"Si–O": {"for_each_molecule": 1.0, "mean_Å": 1.68}}, "share_of_the_face_hidden_from_above": 0.74, "widest_opening_from_above_Å": 4.0, "widest_opening_with_one_missing_Å": 6.1, "face's_protons_left_in_the_cell": {"O–H": 3}, "energy_of_adding_the_first_eV": {"r²SCAN+rVV10": -1.47, "rev-vdW-DF2": -1.4, "optB88-vdW": -1.56, "HSE06-D3(BJ)": -1.49, "ωB97M-V": -1.41, "spread": "0.16 eV (11%)"}, "loss_by_heat": {"equation": "C₄H₁₂NOSi* + H* → C₄H₁₃NOSi", "doubts": ["Some of these results are doubtful; see the notes after them."], "top_eV": {"r²SCAN+rVV10": 2.06, "rev-vdW-DF2": 1.89, "optB88-vdW": 1.96, "HSE06-D3(BJ)": 2.03, "ωB97M-V": 2.03, "spread": "0.17 eV (8%)"}, "reaction_energy_with_the_by_product_in_the_gas_eV": {"r²SCAN+rVV10": 2.52, "rev-vdW-DF2": 2.26, "optB88-vdW": 2.59, "HSE06-D3(BJ)": 2.54, "ωB97M-V": 2.56, "spread": "0.33 eV (13%)"}, "vibrations": "calculated", "log10_rate_per_molecule_per_second": {"r²SCAN+rVV10": [-6.6, -2.2, 0.6], "rev-vdW-DF2": [-4.9, -0.9, 1.7], "optB88-vdW": [-5.7, -1.5, 1.2], "HSE06-D3(BJ)": [-6.3, -2.0, 0.8], "ωB97M-V": [-6.3, -1.9, 0.8], "spread": [1.7, 1.3, 1.1]}, "notes_on_the_results": {"doubts": ["Another proposed path, which might be lower, came to nothing in DFT.", "A path with a saddle 0.22 eV lower was passed over, for its poorer product or its other stages.", "The layer is crowded, in that its weakest molecule gains 0.5 eV less than a lone one in r²SCAN+rVV10. Any one molecule's loss can relieve that, so a fast loss may only thin the layer."]}}, "loss_by_H₂": {"equation": "C₄H₁₂NSi* + H₂ → C₄H₁₃NSi + H*", "doubts": ["Some of these results are doubtful; see the notes after them."], "top_eV": {"r²SCAN+rVV10": 2.58, "rev-vdW-DF2": 2.46, "optB88-vdW": 2.59, "HSE06-D3(BJ)": 2.54, "ωB97M-V": 2.76, "spread": "0.30 eV (12%)"}, "reaction_energy_with_the_by_product_in_the_gas_eV": {"r²SCAN+rVV10": 1.38, "rev-vdW-DF2": 1.21, "optB88-vdW": 1.52, "HSE06-D3(BJ)": 1.34, "ωB97M-V": 1.49, "spread": "0.31 eV (22%)"}, "vibrations": "calculated", "log10_rate_per_molecule_per_second": {"r²SCAN+rVV10": [-21.8, -16.1, -12.6], "rev-vdW-DF2": [-20.7, -15.3, -11.9], "optB88-vdW": [-21.9, -16.3, -12.7], "HSE06-D3(BJ)": [-21.4, -15.9, -12.3], "ωB97M-V": [-23.6, -17.5, -13.7], "spread": [2.9, 2.2, 1.8]}, "notes_on_the_results": {"doubts": ["The layer is crowded, in that its weakest molecule gains 0.5 eV less than a lone one in r²SCAN+rVV10. Any one molecule's loss can relieve that, so a fast loss may only thin the layer."]}}}}, "precursor_on_a_full_layer": {"W(110)": {"note": "These take the layer as given, though r²SCAN+rVV10 doesn't show it to stay at 250 or 400 or 550 °C.", "cell": "1.48 nm², with 138 atoms in the slab and its layer, 2×2 k-points and a cutoff of 540 eV", "not_searched": ["No further reaction was searched, since in the learned potential the precursor reacts freely with the face itself."], "whole_molecule": "No adsorbed state in which it stays whole is given.", "fastest_reaction_by_r²SCAN+rVV10_at_400_C": {"doubts": ["Its top is a structure with a sum of its reacting bonds' lengths held where, in DFT's own scan along that, the force on its spring changed sign.", "Some of these results are doubtful; see the notes after them."], "sort": "scission of its Mo–Cl bond", "lengths_at_its_top_Å": {"Mo–Cl, parting": 3.15}, "top_eV": {"r²SCAN+rVV10": -4.65, "rev-vdW-DF2": -3.95, "optB88-vdW": -4.1, "spread": "0.70 eV (15%)"}, "reaction_energy_eV": {"r²SCAN+rVV10": -5.4, "rev-vdW-DF2": -4.71, "optB88-vdW": -4.81, "spread": "0.69 eV (13%)"}, "vibrations": "from the clean face and estimated", "notes_on_the_results": {"doubts": ["A constrained structure stands in for its transition state, so its rate is rough.", "Other bonds changed too, or an inhibitor was pushed up, and the energies include that."]}}, "log10_rate_of_the_fastest_reaction_per_site_per_second": {"r²SCAN+rVV10": [4.2, 4.1, 4.1], "rev-vdW-DF2": [4.2, 4.1, 4.1], "optB88-vdW": [4.2, 4.1, 4.1], "spread": [0.0, 0.0, 0.0]}, "other_reactions": [{"equation": "MoOCl₄ → its products* (Mo–Cl parted)", "doubts": ["Some of these results are doubtful; see the notes after them."], "r²SCAN+rVV10": {"reaction_energy_eV": -4.8}, "notes_on_the_results": {"doubts": ["No barrier was found.", "That nothing hinders its way from the gas is the learned potential's finding alone.", "The search moved inhibitors by up to 3.1 Å across the face, and the energies include that. No barrier to those moves was calculated, so the layer may block more than this shows.", "Other bonds changed too, or an inhibitor was pushed up, and the energies include that."]}}], "notes_on_the_results": {"doubts": ["No sound bound state of the whole precursor was found, but a pose reacted as DFT relaxed it."]}}, "SiO₂": {"note": "These take the layer as given, though r²SCAN+rVV10 doesn't show it to stay at 550 °C.", "cell": "1.45 nm², with 152 atoms in the slab and its layer, 1×1 k-points and a cutoff of 540 eV", "doubts": ["Some of these results are doubtful; see the notes after them."], "not_searched": ["The clean face's reaction O–H* + MoOCl₄ → O–MoCl₄(OH)* wasn't searched here."], "whole_molecule": {"held_by": "the charge that it has traded with the surface, with no bond or hydrogen bond, going by distances", "shortest_distances_Å": {"its O to the face's Si": 3.15}, "height_of_its_Mo_above_the_undisturbed_layer's_highest_heavy_atom_Å": 0.5, "bader_charge_of_the_bound_molecule_e": -0.51, "binding_energy_eV": {"r²SCAN+rVV10": -0.87, "rev-vdW-DF2": -0.81, "optB88-vdW": -1.06, "HSE06-D3(BJ)": -0.91, "spread": "0.25 eV (29%)"}, "vibrations": "estimated", "desorption": {"log10_prefactor_per_second_at_400_C": 16.6, "log10_rate_constant_per_second": {"r²SCAN+rVV10": [9.6, 11.2, 12.1], "rev-vdW-DF2": [10.1, 11.6, 12.5], "optB88-vdW": [7.7, 9.7, 11.0], "HSE06-D3(BJ)": [9.1, 10.8, 11.9], "spread": [2.4, 1.9, 1.5]}}}, "fastest_reaction_by_r²SCAN+rVV10_at_400_C": {"equation": "O–H* + MoOCl₄ → O–MoOCl₃* + HCl", "sort": "exchange of its Cl with the face's O–H", "lengths_at_its_top_Å": {"O–H, parting": 1.19, "H–Cl, forming": 1.59, "Mo–O, forming": 2.07}, "barrier_eV": {"r²SCAN+rVV10": 1.15, "rev-vdW-DF2": 1.37, "optB88-vdW": 1.38, "HSE06-D3(BJ)": 1.48, "spread": "0.33 eV (29%)"}, "top_eV": {"r²SCAN+rVV10": 0.28, "rev-vdW-DF2": 0.56, "optB88-vdW": 0.32, "HSE06-D3(BJ)": 0.57, "spread": "0.29 eV (104%)"}, "reaction_energy_with_the_by_product_in_the_gas_eV": {"r²SCAN+rVV10": 0.07, "rev-vdW-DF2": 0.21, "optB88-vdW": -0.01, "HSE06-D3(BJ)": 0.23, "spread": "0.24 eV"}, "desorption_barrier_of_the_by_product_eV": "The products lie under 0.1 eV higher apart than where the path ended, which may be a strained state.", "vibrations": "calculated and from the clean face and estimated", "log10_prefactor_per_second_at_400_C": 11.8}, "log10_rate_of_the_fastest_reaction_per_site_per_second": {"r²SCAN+rVV10": [-3.4, -2.9, -2.5], "rev-vdW-DF2": [-6.0, -4.9, -4.2], "optB88-vdW": [-3.8, -3.2, -2.7], "HSE06-D3(BJ)": [-6.2, -5.0, -4.2], "spread": [2.8, 2.1, 1.7]}, "other_reactions": [{"equation": "O–[C₄H₁₂NSi]* + MoOCl₄ → O–MoCl₄(O[C₄H₁₂NSi])*, where the inhibitor's group is in square brackets", "r²SCAN+rVV10": {"top_eV": 1.2, "reaction_energy_eV": -0.03}, "notes_on_the_results": {"doubts": ["At 400 °C its product mostly falls back."]}}], "notes_on_the_results": {"doubts": ["The bound precursor is partly or wholly an ion, with no bond to the face or the layer. Such ions repel, so this binding holds only for about one to a cell, and doesn't show that they would fill the sites."]}}}, "precursor_on_a_layer_with_one_molecule_missing": {"W(110)": {"note": "These take the layer as given, though r²SCAN+rVV10 doesn't show it to stay at 250 or 400 or 550 °C.", "cell": "1.48 nm², with 111 atoms in the slab and its layer, 2×2 k-points and a cutoff of 540 eV", "not_searched": ["No further reaction was searched, since in the learned potential the precursor reacts freely with the face itself."], "whole_molecule": {"held_by": "bonding of its Mo to the face's W, bonding of its O to the face's W and bonding of its Cl to the face's W", "shortest_distances_Å": {"its O to the face's W": 2.02, "its Mo to the face's W": 2.61}, "height_of_its_Mo_above_the_undisturbed_layer's_highest_heavy_atom_Å": -1.5, "bader_charge_of_the_bound_molecule_e": -2.46, "binding_energy_eV": {"r²SCAN+rVV10": -6.07, "rev-vdW-DF2": -5.38, "optB88-vdW": -5.33, "spread": "0.74 eV (12%)"}, "vibrations": "estimated", "desorption": {"log10_prefactor_per_second_at_400_C": 18.0, "log10_rate_constant_per_second": {"r²SCAN+rVV10": [-39.3, -26.5, -18.4], "rev-vdW-DF2": [-32.6, -21.3, -14.2], "optB88-vdW": [-32.1, -20.9, -13.9], "spread": [7.2, 5.6, 4.5]}}}, "fastest_reaction_by_r²SCAN+rVV10_at_400_C": {"equation": "MoOCl₄ → MoOCl₃* + Cl*", "doubts": ["Some of these results are doubtful; see the notes after them."], "sort": "scission of its Mo–Cl bond", "reaction_energy_eV": {"r²SCAN+rVV10": -7.24, "rev-vdW-DF2": -6.55, "optB88-vdW": -6.51, "spread": "0.73 eV (10%)"}, "vibrations": "from the clean face and estimated", "notes_on_the_results": {"doubts": ["No barrier was found on the path to its product, so its rate is an upper limit.", "That nothing hinders its way from the gas is the learned potential's finding alone."]}}, "log10_rate_of_the_fastest_reaction_per_site_per_second": {"r²SCAN+rVV10": [4.2, 4.1, 4.1], "rev-vdW-DF2": [4.2, 4.1, 4.1], "optB88-vdW": [4.2, 4.1, 4.1], "spread": [0.0, 0.0, 0.0]}, "other_reactions": [{"equation": "MoOCl₄ → its products* (Mo–Cl parted)", "doubts": ["Some of these results are doubtful; see the notes after them."], "r²SCAN+rVV10": {"reaction_energy_eV": -7.72}, "notes_on_the_results": {"doubts": ["No barrier was found.", "That nothing hinders its way from the gas is the learned potential's finding alone."]}}]}, "SiO₂": {"note": "These take the layer as given, though r²SCAN+rVV10 doesn't show it to stay at 550 °C.", "cell": "1.45 nm², with 135 atoms in the slab and its layer, 1×1 k-points and a cutoff of 540 eV", "doubts": ["Some of these results are doubtful; see the notes after them."], "not_searched": ["The clean face's reaction O–H* + MoOCl₄ → O–MoCl₄(OH)* wasn't searched here."], "whole_molecule": {"held_by": "the charge that it has traded with the surface, with hydrogen bonding of its Cl to the face's H", "shortest_distances_Å": {"its Cl to the face's H": 2.18}, "height_of_its_Mo_above_the_undisturbed_layer's_highest_heavy_atom_Å": -1.0, "bader_charge_of_the_bound_molecule_e": -0.5, "binding_energy_eV": {"r²SCAN+rVV10": -0.78, "rev-vdW-DF2": -0.64, "optB88-vdW": -0.98, "HSE06-D3(BJ)": -0.85, "spread": "0.34 eV (44%)"}, "vibrations": "estimated", "desorption": {"log10_prefactor_per_second_at_400_C": 16.6, "log10_rate_constant_per_second": {"r²SCAN+rVV10": [10.5, 11.8, 12.7], "rev-vdW-DF2": [11.8, 12.9, "at once"], "optB88-vdW": [8.5, 10.3, 11.4], "HSE06-D3(BJ)": [9.8, 11.3, 12.3], "spread": [3.3, 2.6, null]}}}, "fastest_reaction_by_r²SCAN+rVV10_at_400_C": {"equation": "O–H* + MoOCl₄ → O–MoOCl₃* + HCl", "sort": "exchange of its Cl with the face's O–H", "lengths_at_its_top_Å": {"O–H, parting": 1.33, "H–Cl, forming": 1.47, "Mo–O, forming": 2.1}, "barrier_eV": {"r²SCAN+rVV10": 0.91, "rev-vdW-DF2": 0.99, "optB88-vdW": 1.07, "HSE06-D3(BJ)": 1.07, "spread": "0.16 eV (18%)"}, "top_eV": {"r²SCAN+rVV10": 0.14, "rev-vdW-DF2": 0.35, "optB88-vdW": 0.09, "HSE06-D3(BJ)": 0.22, "spread": "0.26 eV (186%)"}, "reaction_energy_with_the_by_product_in_the_gas_eV": {"r²SCAN+rVV10": 0.02, "rev-vdW-DF2": 0.1, "optB88-vdW": -0.12, "HSE06-D3(BJ)": -0.02, "spread": "0.22 eV"}, "desorption_barrier_of_the_by_product_eV": {"r²SCAN+rVV10": 0.41, "rev-vdW-DF2": 0.35, "optB88-vdW": 0.41, "HSE06-D3(BJ)": 0.38, "spread": "0.06 eV (15%)"}, "vibrations": "calculated and from the clean face and estimated", "log10_prefactor_per_second_at_400_C": 12.9, "notes_on_the_results": {"doubts": ["The search met a form of the layer that lies 0.30 eV below the one that it was given, and its energies count from that."]}}, "log10_rate_of_the_fastest_reaction_per_site_per_second": {"r²SCAN+rVV10": [-1.1, -0.8, -0.6], "rev-vdW-DF2": [-3.1, -2.4, -1.9], "optB88-vdW": [-0.6, -0.5, -0.3], "HSE06-D3(BJ)": [-1.9, -1.5, -1.1], "spread": [2.5, 1.9, 1.6]}, "other_reactions": [{"equation": "O–[C₄H₁₂NSi]* + MoOCl₄ → O–MoCl₄(O[C₄H₁₂NSi])*, where the inhibitor's group is in square brackets", "r²SCAN+rVV10": {"top_eV": 1.52, "reaction_energy_eV": 0.12}, "notes_on_the_results": {"doubts": ["At 400 °C its product mostly falls back.", "The search met a form of the layer that lies 0.30 eV below the one that it was given, and its energies count from that."]}}], "notes_on_the_results": {"doubts": ["The bound precursor is partly or wholly an ion, with no bond to the face or the layer. Such ions repel, so this binding holds only for about one to a cell, and doesn't show that they would fill the sites.", "The search met a form of the layer that lies 0.30 eV below the one that it was given, and its energies count from that."]}}}, "comparison": {"about": "These are calculated steps on ideal slabs, and no forecast of whether or where a film grows, even where the methods agree. A rule that we built on such steps called 22 of 50 published cases of selective deposition rightly (44%), where always saying “no selectivity” gets 25. What follows comes from the same states as the rates above. The precursor's uptake is how often an empty site gains it for at least a second. Where the bound molecule stays that long, every collision is assumed to count, less any that a calculated saddle before that state turns back. Otherwise it's the collisions times the chance of its likeliest reaction that leaves its central atom there. It has a range where a product can fall back or carry that atom off, or where the whole molecule, if it ignored its neighbours, would fill most sites but leaves within a second, as the further step that uses that state up takes a second or no time. Where r²SCAN+rVV10 has a by-product leave within that second, its calculated exit is the further step, and gives no range. By our own criterion the inhibitor stays where a lone molecule takes the layer's form within 100 s at 100 Pa, and then can't return to the gas within a second. A form that loses an H to a metal, or an acidic one to a bare metallic nitride's N or a metal's adsorbed O (whose hop to the metal is assumed), stays instead unless it's over 0.2 eV uphill in free energy, with that H adsorbed or gone as H₂ at 0.1 Pa, and always where we lack the H's energy. The layer is then taken to be complete, unless heat removes one of its molecules, or takes one over the top of a scission on a metal (other than a β hydrogen's), within a second, which may only thin it, and the precursor then has no rate. Nor has it where a form that wouldn't last crosses such a top, or loses one of two fragments other than H, sooner than it returns to the gas. Otherwise, where no form stays the surface is taken to be clean, though a few molecules may still break there, and where only another form does, whose layer wasn't calculated, the precursor has no rate. A layer is full by our own cut-off on what a further molecule gains, and a missing molecule's site is as it was before the inhibitor came. Further bonds, cross-links and reactions of a molecule's leftover ligands are left out, and only a few sorts of loss were searched. A form that has given off a by-product is assumed not to return, though on a hydroxylated oxide it might, by taking a neighbouring OH's proton.", "the_inhibitor's_fate": {"W(110)": {"note": "These leave out a possible way of decomposing, which wasn't searched.", "r²SCAN+rVV10": ["thins or decomposes", "thins or decomposes", "stays in another form"], "rev-vdW-DF2": ["thins or decomposes", "thins or decomposes", "stays in another form"], "optB88-vdW": ["thins or decomposes", "thins or decomposes", "stays in another form"]}, "SiO₂": {"r²SCAN+rVV10": ["stays", "stays", "thins or decomposes"], "rev-vdW-DF2": ["stays", "stays", "thins or decomposes"], "optB88-vdW": ["stays", "stays", "thins or decomposes"], "HSE06-D3(BJ)": ["stays", "stays", "thins or decomposes"], "ωB97M-V": ["stays", "stays", "thins or decomposes"]}}, "log10_of_the_precursor's_uptake_on_W(110)_over_that_on_SiO₂": {"without the inhibitor": {"r²SCAN+rVV10": [2.7, 3.1, 3.3], "rev-vdW-DF2": [3.6, 3.8, 3.8], "optB88-vdW": [2.4, 2.8, 3.0], "spread": [1.2, 1.0, 0.8]}}, "at_400_C": {"the inhibitor": "By r²SCAN+rVV10, on W(110) the inhibitor thins or decomposes, and on SiO₂ it stays. On W(110) heat breaks up a better-held molecule of the layer in very roughly 10^-7 s (C₄H₁₂NSi* → CH₃* + C₃H₉NSi*, +0.5 eV), though its fragments may rejoin. What that leaves can differ from the calculated gap. On SiO₂ heat removes a better-held molecule of the layer in very roughly 10^2 s (C₄H₁₂NOSi* + H* → C₄H₁₃NOSi, +2.5 eV), which may only thin it, as it's crowded. What that leaves can differ from the calculated gap. On SiO₂ one more molecule would still lower the free energy, by up to 0.5 eV, so a real layer may be denser, and may block better. On SiO₂ each of its molecules keeps a reactive group on its Si, whose further reactions are left out.", "without the inhibitor": "By r²SCAN+rVV10, on W(110) the precursor is taken up by reacting (MoOCl₄ → MoOCl₃* + Cl*), at about 10^4 s⁻¹. On W(110) DFT didn't search for a barrier on the way to that path's start, so the rate may be too high. On SiO₂ the precursor is taken up by reacting (O–H* + MoOCl₄ → O–MoOCl₃* + HCl), at about 10^1 s⁻¹. On SiO₂ that reaction may have an easier way than the one that is given, so the rate may be too low. Its calculated uptake is at least tenfold faster on W(110) by all 3 methods. It's over 1 s⁻¹ on both by all 3 methods."}}, "run_times": {"about": "Measured hours of all the calculations that this pair draws on, most of which other records share. A card is a GPU.", "programs": ["dft", "dft", "PET-MAD-S 1.6.0", "simple-dftd3 1.7"], "r²SCAN+rVV10": {"core_hours": 1162.01}, "rev-vdW-DF2": {"core_hours": 90.77}, "optB88-vdW": {"core_hours": 86.82}, "HSE06-D3(BJ)": {"core_hours": 10.94, "card_hours": 0.17}, "ωB97M-V": {"core_hours": 29.79, "card_hours": 0.19}, "searches, and other runs": {"core_hours": 489.92, "card_hours": 0.2}}}